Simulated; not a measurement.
{"formula": "BeAl2Se4", "space_group": "I-4", "property": "spin–orbit splittings at the band edges", "method": {"name": "r²SCAN with spin–orbit coupling", "program": "dft", "known_error": "In our tests on 11 semiconductors with no atom heavier than tellurium, r²SCAN's split-off energies were typically 5% under the measured ones (in Carrier and Wei, arXiv:cond-mat/0403409), while its gaps are usually too narrow, and its spin splittings have had only one test against measurement (Sakano et al., arXiv:1205.3005)."}, "notes": ["The bands, and so the gap, were made self-consistent with spin–orbit coupling, with no atom moved.", "The remaining notes are on the crystal's structure and ground state.", "The gap in r²SCAN is typically 20 to 30% too narrow, by our tests."], "values": {"r²SCAN_gap_without_the_coupling_eV": 2.94, "r²SCAN_gap_with_the_coupling_eV": 2.82, "valence_top_at": "Γ", "conduction_bottom_at": "Γ", "valence_spin_splitting_meV": 0, "valence_spin_splitting_coefficient_α_eV_Å": "under 0.05", "conduction_spin_splitting_meV": 0, "conduction_spin_splitting_coefficient_α_eV_Å": "under 0.05"}, "structure": {"cell": {"a": 5.381, "c": 10.84}, "sites": [["Be", "2a", 0, 0, 0], ["Al", "2b", 0, 0, 0.5], ["Al", "2c", 0, 0.5, 0.25], ["Se", "8g", 0.2293, 0.2483, 0.8749]], "relaxed_in": "r²SCAN", "starting_structure": "a guess, made by putting other elements into another crystal's structure, and relaxing or resizing it with learned potentials"}, "ground_state": {"method": "r²SCAN", "program": "dft", "energy_above_hull_meV_per_atom": 0, "magnetic_order": "none"}, "notes_on_the_results": {"notes": ["Without the coupling, neither edge is a threefold level that lies clear of the other bands, so no split-off energy is given.", "Spins at the valence edge: the band's two branches lie within 1 meV of each other. Near Γ they have no splitting that is linear in k, or one with a coefficient under 0.05 eV Å. The fit gives about 0.016, which is too small to be resolved here.", "Spins at the conduction edge: the band's two branches lie within 1 meV of each other. Near Γ they have no splitting that is linear in k, or one with a coefficient under 0.05 eV Å."]}, "run_times": {"this_property": ["r²SCAN+SOC single point with band energies (7 atoms, 75 k-points, with a search for the band edges over many further k-points): 16 s on 16 vCPUs (Intel Xeon)."]}}